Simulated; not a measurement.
{"series": "Ions by the loss of F from CFI2X, in the gas", "what_changes": "the ligand X", "about": "These values are gathered from the members' own records, and the series may have further members that aren't given here. A pair of members is compared in the methods that have both. The methods disagree on it if two put it in opposite orders, each by more than any stated margin, and it's otherwise too close to tell if one is within that margin. Signs are counted likewise. A percentage is null where the mean size is within the margin. Agreement between methods doesn't show that they're right.", "quantities": [{"quantity": "the threshold at 0 K of dissociative attachment, with the electron on what is lost, in eV", "methods_and_checks": ["A threshold is the least energy that an electron has to bring for the parts at rest, with no barrier or resonance calculated, and a negative one means that the step gives out energy. Single points in PySCF, in a triple-zeta basis with diffuse functions (quadruple zeta for CCSD(T)), on ωB97X-D3(BJ) structures, with a shared spin–orbit shift and, unless the value is vertical, zero-point energy. A member may never have been made. Each ion has the lowest form that any start reached. Other isomers weren't searched for, and may lie lower. Thresholds of attachment aren't checked against measurements."], "members": [{"member": "e⁻ + CHFI2 → CHI2 + F⁻ (X = H)", "ωB97M-V": 1.14, "PBE0-D3(BJ)": 1.1, "r²SCAN-D4": 1.03, "B2GP-PLYP-D3(BJ)": 1.0, "CCSD(T)": 1.04}, {"member": "e⁻ + CFClI2 → CClI2 + F⁻ (X = Cl)", "ωB97M-V": 1.03, "PBE0-D3(BJ)": 0.94, "r²SCAN-D4": 0.91, "B2GP-PLYP-D3(BJ)": 0.86, "CCSD(T)": 0.94}, {"member": "e⁻ + CFBrI2 → CBrI2 + F⁻ (X = Br)", "ωB97M-V": 1.02, "PBE0-D3(BJ)": 0.93, "r²SCAN-D4": 0.9, "B2GP-PLYP-D3(BJ)": 0.84, "CCSD(T)": 0.9}], "agreement": {"margin": 0.05, "all methods": {"on_each_member's_sign": {"agree": 3, "disagree": 0}, "on_each_pair's_order": {"agree": 2, "disagree": 0, "too_close_to_tell": 1}}, "PBE0-D3(BJ) against ωB97M-V": {"on_each_member's_sign": {"agree": 3, "disagree": 0}, "on_each_pair's_order": {"agree": 2, "disagree": 0, "too_close_to_tell": 1}, "mean_difference": -0.0733, "mean_absolute_difference_as_percent_of_the_mean_size": 6.9, "mean_absolute_difference_in_changes_between_members_as_percent_of_their_mean_size": 41.7}, "r²SCAN-D4 against ωB97M-V": {"on_each_member's_sign": {"agree": 3, "disagree": 0}, "on_each_pair's_order": {"agree": 2, "disagree": 0, "too_close_to_tell": 1}, "mean_difference": -0.117, "mean_absolute_difference_as_percent_of_the_mean_size": 11.0, "mean_absolute_difference_in_changes_between_members_as_percent_of_their_mean_size": 8.3}, "B2GP-PLYP-D3(BJ) against ωB97M-V": {"on_each_member's_sign": {"agree": 3, "disagree": 0}, "on_each_pair's_order": {"agree": 2, "disagree": 0, "too_close_to_tell": 1}, "mean_difference": -0.163, "mean_absolute_difference_as_percent_of_the_mean_size": 15.4, "mean_absolute_difference_in_changes_between_members_as_percent_of_their_mean_size": 33.3}, "CCSD(T) against ωB97M-V": {"on_each_member's_sign": {"agree": 3, "disagree": 0}, "on_each_pair's_order": {"agree": 2, "disagree": 0, "too_close_to_tell": 1}, "mean_difference": -0.103, "mean_absolute_difference_as_percent_of_the_mean_size": 9.7, "mean_absolute_difference_in_changes_between_members_as_percent_of_their_mean_size": 25.0}}}, {"quantity": "the threshold at 0 K of dissociative ionisation, in eV", "methods_and_checks": ["A threshold is the least energy that an electron has to bring for the parts at rest, with no barrier or resonance calculated, and a negative one means that the step gives out energy. Single points in PySCF, in a triple-zeta basis with diffuse functions (quadruple zeta for CCSD(T)), on ωB97X-D3(BJ) structures, with a shared spin–orbit shift and, unless the value is vertical, zero-point energy. A member may never have been made. Each ion has the lowest form that any start reached. Other isomers weren't searched for, and may lie lower. The check that follows covers only the members that are marked as within it. On 16 measured thresholds of dissociative ionisation (of halomethanes, three hydrides and three carbonyls), ωB97M-V is off by a mean of 0.25 eV (2.1%), which passes the limit of 3% that was set beforehand, as do its trends."], "members": [{"member": "e⁻ + CHFI2 → CHI2⁺ + F + 2 e⁻ (X = H)", "note": "It's within the check.", "ωB97M-V": 12.29, "PBE0-D3(BJ)": 12.14, "r²SCAN-D4": 12.12, "B2GP-PLYP-D3(BJ)": 12.03, "CCSD(T)": 12.12}, {"member": "e⁻ + CFClI2 → CClI2⁺ + F + 2 e⁻ (X = Cl)", "note": "It's within the check.", "ωB97M-V": 12.01, "PBE0-D3(BJ)": 11.81, "r²SCAN-D4": 11.79, "B2GP-PLYP-D3(BJ)": 11.74, "CCSD(T)": 11.89}, {"member": "e⁻ + CFBrI2 → CBrI2⁺ + F + 2 e⁻ (X = Br)", "note": "It's within the check.", "ωB97M-V": 11.95, "PBE0-D3(BJ)": 11.73, "r²SCAN-D4": 11.72, "B2GP-PLYP-D3(BJ)": 11.65, "CCSD(T)": 11.81}], "agreement": {"margin": 0.05, "all methods": {"on_each_member's_sign": {"agree": 3, "disagree": 0}, "on_each_pair's_order": {"agree": 3, "disagree": 0}}, "PBE0-D3(BJ) against ωB97M-V": {"on_each_member's_sign": {"agree": 3, "disagree": 0}, "on_each_pair's_order": {"agree": 3, "disagree": 0}, "mean_difference": -0.19, "mean_absolute_difference_as_percent_of_the_mean_size": 1.6, "mean_absolute_difference_in_changes_between_members_as_percent_of_their_mean_size": 20.6}, "r²SCAN-D4 against ωB97M-V": {"on_each_member's_sign": {"agree": 3, "disagree": 0}, "on_each_pair's_order": {"agree": 3, "disagree": 0}, "mean_difference": -0.207, "mean_absolute_difference_as_percent_of_the_mean_size": 1.7, "mean_absolute_difference_in_changes_between_members_as_percent_of_their_mean_size": 17.6}, "B2GP-PLYP-D3(BJ) against ωB97M-V": {"on_each_member's_sign": {"agree": 3, "disagree": 0}, "on_each_pair's_order": {"agree": 3, "disagree": 0}, "mean_difference": -0.277, "mean_absolute_difference_as_percent_of_the_mean_size": 2.3, "mean_absolute_difference_in_changes_between_members_as_percent_of_their_mean_size": 11.8}, "CCSD(T) against ωB97M-V": {"on_each_member's_sign": {"agree": 3, "disagree": 0}, "on_each_pair's_order": {"agree": 3, "disagree": 0}, "mean_difference": -0.143, "mean_absolute_difference_as_percent_of_the_mean_size": 1.2, "mean_absolute_difference_in_changes_between_members_as_percent_of_their_mean_size": 14.7}}}, {"quantity": "the threshold at 0 K of dissociative attachment, with the electron on what remains, in eV", "methods_and_checks": ["A threshold is the least energy that an electron has to bring for the parts at rest, with no barrier or resonance calculated, and a negative one means that the step gives out energy. Single points in PySCF, in a triple-zeta basis with diffuse functions (quadruple zeta for CCSD(T)), on ωB97X-D3(BJ) structures, with a shared spin–orbit shift and, unless the value is vertical, zero-point energy. A member may never have been made. Each ion has the lowest form that any start reached. Other isomers weren't searched for, and may lie lower. Thresholds of attachment aren't checked against measurements."], "members": [{"member": "e⁻ + CHFI2 → CHI2⁻ + F (X = H)", "ωB97M-V": 2.58, "PBE0-D3(BJ)": 2.54, "r²SCAN-D4": 2.52, "B2GP-PLYP-D3(BJ)": 2.52, "CCSD(T)": 2.45}, {"member": "e⁻ + CFClI2 → CClI2⁻ + F (X = Cl)", "ωB97M-V": 2.1, "PBE0-D3(BJ)": 1.98, "r²SCAN-D4": 1.92, "B2GP-PLYP-D3(BJ)": 1.96, "CCSD(T)": 1.92}, {"member": "e⁻ + CFBrI2 → CBrI2⁻ + F (X = Br)", "ωB97M-V": 2.01, "PBE0-D3(BJ)": 1.88, "r²SCAN-D4": 1.82, "B2GP-PLYP-D3(BJ)": 1.85, "CCSD(T)": 1.8}], "agreement": {"margin": 0.05, "all methods": {"on_each_member's_sign": {"agree": 3, "disagree": 0}, "on_each_pair's_order": {"agree": 3, "disagree": 0}}, "PBE0-D3(BJ) against ωB97M-V": {"on_each_member's_sign": {"agree": 3, "disagree": 0}, "on_each_pair's_order": {"agree": 3, "disagree": 0}, "mean_difference": -0.0967, "mean_absolute_difference_as_percent_of_the_mean_size": 4.3, "mean_absolute_difference_in_changes_between_members_as_percent_of_their_mean_size": 15.8}, "r²SCAN-D4 against ωB97M-V": {"on_each_member's_sign": {"agree": 3, "disagree": 0}, "on_each_pair's_order": {"agree": 3, "disagree": 0}, "mean_difference": -0.143, "mean_absolute_difference_as_percent_of_the_mean_size": 6.4, "mean_absolute_difference_in_changes_between_members_as_percent_of_their_mean_size": 22.8}, "B2GP-PLYP-D3(BJ) against ωB97M-V": {"on_each_member's_sign": {"agree": 3, "disagree": 0}, "on_each_pair's_order": {"agree": 3, "disagree": 0}, "mean_difference": -0.12, "mean_absolute_difference_as_percent_of_the_mean_size": 5.4, "mean_absolute_difference_in_changes_between_members_as_percent_of_their_mean_size": 17.5}, "CCSD(T) against ωB97M-V": {"on_each_member's_sign": {"agree": 3, "disagree": 0}, "on_each_pair's_order": {"agree": 3, "disagree": 0}, "mean_difference": -0.173, "mean_absolute_difference_as_percent_of_the_mean_size": 7.8, "mean_absolute_difference_in_changes_between_members_as_percent_of_their_mean_size": 14.0}}}]}